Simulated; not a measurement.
{"formula": "NaCuMg2F8", "space_group": "Cmmm", "property": "relaxed structure and formation energy", "method": {"name": "r²SCAN", "program": "dft", "known_error": "On oxides and halides in our tests, it missed measured formation enthalpies by 0.07 eV per atom and volumes by 1% on average. Its competing phases and elements may have used any of our builds. Put on one zero, their energies agreed within 0.13 meV per atom in nine of ten, but about one magnetic run in fifty ended in another state."}, "notes": ["A learned potential took the relaxation's first steps, and DFT finished it. No distortion of lower symmetry was looked for, except any that an order of spins or orbitals brings, so the crystal may be unstable against one.", "The hull is built from a list of measured and predicted phases of these elements, in the same method. Most of those were relaxed by a learned potential and then loosely by DFT, which in a few left the potential's cell as it was.", "In our tests the cohesive energies of 22 transition metals missed by 0.4 eV per atom on average, and a compound carries its elements' errors in proportion.", "A label such as F1 counts that element's sites, in the structure's order.", "The formation energy is relative to bcc Na, fcc Cu, hcp Mg and F₂ molecules.", "Our list of phases has no other structure of this formula, so none was compared.", "Its gap is called direct or indirect in the zone of the magnetic cell, which is twice as large as the crystal's primitive cell and folds its bands.", "r²SCAN can choose the wrong magnetic order, or give one to a crystal that really has none."], "caution": "Some of these results are doubtful; see the notes after them.", "structure": {"cell": {"a": 6.564, "b": 6.632, "c": 6.262}, "sites": [["Na", "2a", 0, 0, 0], ["Cu", "2d", 0, 0, 0.5], ["Mg", "4l", 0, 0.5, 0.2459], ["F", "4i", 0, 0.3184, 0], ["F", "4j", 0, 0.2932, 0.5], ["F", "8o", 0.2004, 0, 0.2861]], "relaxed_in": "r²SCAN", "before_relaxation": {"source": "a calculated one from the Alexandria database", "space_group": "Cmmm", "cell": {"a": 6.681, "b": 6.747, "c": 6.36}, "sites": [["Na", "2a", 0, 0, 0], ["Cu", "2d", 0, 0, 0.5], ["Mg", "4l", 0, 0.5, 0.2453], ["F", "4i", 0, 0.3193, 0], ["F", "4j", 0, 0.2954, 0.5], ["F", "8o", 0.2009, 0, 0.2851]]}}, "values": {"formation_energy_eV_per_atom": -2.957, "energy_above_hull_meV_per_atom": 37, "cohesive_energy_eV_per_atom": 4.24, "band_gap_eV": 1.68, "gap_is_direct": false, "least_direct_gap_eV": 1.72, "density_g_per_cm3": 3.5, "volume_Å3_per_atom": 11.36, "magnetic_order": "antiferromagnetic", "kind_of_order_is_decided_in_this_method": true, "net_moment_μB_per_formula_unit": 0.0, "dimensions_of_bonding": 3, "is_polar": false, "nearest_neighbours_Å": {"Cu–F": 1.88, "Mg–F": 1.96, "Na–F": 2.11}, "neighbours": {"Na": "6 F (2 at 2.11 and 4 at 2.22 Å) [NaF₆ octahedron, angles 73 to 107°]", "Cu": "6 F (4 at 1.88 and 2 at 1.94 Å) [CuF₆ octahedron]", "Mg": "6 F (2 at 1.96, 2 at 1.98 and 2 at 2.10 Å) [MgF₆ octahedron, angles 76 to 101°]", "F1": "2 Mg at 1.96 Å and 1 Na at 2.11 Å", "F2": "1 Cu at 1.94 Å and 2 Mg at 2.10 Å", "F3": "1 Cu at 1.88 Å, 1 Mg at 1.98 Å and 1 Na at 2.22 Å"}, "shortest_distances_of_other_pairs_Å": {"Mg–Mg": 3.08, "Na–Cu": 3.13, "Na–Mg": 3.63, "Cu–Mg": 3.65}, "lowest_mixture_of_other_formulas": [{"formula": "MgF2", "space_group": "P4_2/mnm", "share_of_atoms": 0.5, "formation_energy_eV_per_atom": -3.835, "structure_is_from": "the Materials Project"}, {"formula": "NaCuF4", "space_group": "Cmc2_1", "share_of_atoms": 0.5, "formation_energy_eV_per_atom": -2.153, "structure_is_from": "our own calculations"}], "energy_above_that_mixture_meV_per_atom": 37}, "notes_on_the_results": {"notes": ["Through its 6 F, Na shares edges with 2 Cu, and corners with 8 Mg. Through its 6 F, Cu shares edges with 2 Na, and corners with 8 Mg. Through its 6 F, Mg shares edges with 2 Mg, and corners with 4 Na and 4 Cu.", "Without a U, the gap in r²SCAN of a compound with moments on an open d shell can be several times too narrow."]}, "run_times": {"relaxation_and_ground_state": ["The learned potential PET-MAD, first guess at the structure, which DFT may not use (12 atoms): 14 s on 4 vCPUs (AMD EPYC).", "r²SCAN single point, 10 runs: from 7 s (12 atoms, 72 k-points, spin-polarised) to 23 s (24 atoms, 32 k-points, spin-polarised, light settings) on 4 vCPUs, summing to 2.3 min.", "r²SCAN single point (24 atoms, 128 k-points, spin-polarised): 15 s on 16 vCPUs (Intel Xeon).", "r²SCAN relaxation (12 atoms, 144 k-points, spin-polarised, 6 steps): 16 s on 16 vCPUs (Intel Xeon).", "r²SCAN single point with band energies, 2 runs (24 atoms, 128 k-points, spin-polarised): 28 s (bands at 29 k-points) and 36 s (bands at 102 k-points) on 16 vCPUs (Intel Xeon).", "Together these used 36 vCPU-minutes."]}}